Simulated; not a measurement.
{"formula": "CrAl3", "space_group": "I4/mmm", "property": "relaxed structure and formation energy", "method": {"name": "r²SCAN", "program": "dft", "known_error": "On magnetic metals in our tests, it missed measured formation enthalpies by 0.08 eV per atom and volumes by 2% on average. Its competing phases and elements may have used any of our builds. Put on one zero, their energies agreed within 0.13 meV per atom in nine of ten, but about one magnetic run in fifty ended in another state."}, "notes": ["A learned potential took the relaxation's first steps, and DFT finished it. No distortion of lower symmetry was looked for, except any that an order of spins or orbitals brings, so the crystal may be unstable against one.", "In our tests the cohesive energies of 22 transition metals missed by 0.4 eV per atom on average, and a compound carries its elements' errors in proportion.", "The states at the Fermi level are averaged over about 0.1 eV.", "A label such as Al1 counts that element's sites, in the structure's order.", "The formation energy is relative to antiferromagnetic bcc Cr and fcc Al.", "r²SCAN puts the magnetic metals Cr, Fe and Co too low in energy beside many of their compounds, so one that has been made can seem unstable, most of all where that element is among its competing phases. In our tests, the formation energies of CoSb, Co₂P, Zr₂Co, HfCo₂, FeGe, FeSi and Cr₃Si lay about 0.1 to 0.2 eV per atom above measured ones, but those of Pt's alloys with Cr or Fe (CrPt₃, FePt, FePt₃ and Fe₃Pt) lay about as far below.", "r²SCAN can give a metal moments that are too large, or that the real one lacks, and can choose the wrong order."], "structure": {"cell": {"a": 3.841, "c": 16.013}, "sites": [["Cr", "4e", 0, 0, 0.1237], ["Al", "4c", 0, 0.5, 0], ["Al", "4d", 0, 0.5, 0.25], ["Al", "4e", 0, 0, 0.3762]], "relaxed_in": "r²SCAN", "before_relaxation": {"source": "a calculated one from the Alexandria database", "space_group": "I4/mmm", "cell": {"a": 3.825, "c": 16.105}, "sites": [["Cr", "4e", 0, 0, 0.1238], ["Al", "4c", 0, 0.5, 0], ["Al", "4d", 0, 0.5, 0.25], ["Al", "4e", 0, 0, 0.3766]]}}, "values": {"formation_energy_eV_per_atom": -0.181, "energy_above_hull_meV_per_atom": 20, "cohesive_energy_eV_per_atom": 3.75, "band_gap_eV": 0.0, "states_at_fermi_level_per_eV_per_atom": 0.23, "unenhanced_sommerfeld_coefficient_mJ_per_K2_per_mol_of_atoms": 0.54, "density_g_per_cm3": 3.74, "volume_Å3_per_atom": 14.76, "magnetic_order": "antiferromagnetic", "kind_of_order_is_decided_in_this_method": true, "net_moment_μB_per_formula_unit": 0.0, "dimensions_of_bonding": 3, "is_polar": false, "nearest_neighbours_Å": {"Al–Al": 2.72, "Cr–Al": 2.72}, "neighbours": {"Cr": "12 Al (4 at 2.72, 4 at 2.76 and 4 at 2.79 Å) [cuboctahedron]", "Al1": "8 Al (4 at 2.72 and 4 at 2.76 Å) and 4 Cr at 2.76 Å [cuboctahedron]", "Al2": "8 Al (4 at 2.72 and 4 at 2.79 Å) and 4 Cr at 2.79 Å [cuboctahedron]", "Al3": "4 Cr at 2.72 Å and 8 Al (4 at 2.76 and 4 at 2.79 Å) [cuboctahedron]"}, "shortest_distances_of_other_pairs_Å": {"Cr–Cr": 3.84}, "lowest_mixture_of_other_formulas": [{"formula": "Cr3Al8", "space_group": "C2/m", "share_of_atoms": 0.835, "formation_energy_eV_per_atom": -0.163, "structure_is_by_analogy": true}, {"formula": "Cr7Al45", "space_group": "C2/m", "share_of_atoms": 0.165, "formation_energy_eV_per_atom": -0.088, "structure_is_from": "the Materials Project"}], "energy_above_that_mixture_meV_per_atom": -30}, "measured": ["Measured on CrAl3 (phase not stated): formation enthalpy -12 kcal/mol (298 K).", "Measured on CrAl3 (phase not stated): formation enthalpy -12 kcal/mol, or -0.13 eV/atom (298 K)."], "notes_on_the_results": {"notes": ["The hull is built from a list of measured and predicted phases of these elements, in the same method. Most of those were relaxed by a learned potential and then loosely by DFT, which in a few left the potential's cell as it was. Where a further search of such a phase's structure and magnetic order ended lower and lowers the hull, that result counts.", "The crystal lies 20 meV per atom above another structure of this formula, one from the Materials Project in space group I4/mmm too but with its atoms arranged differently. That structure has a formation energy of −0.201 eV per atom and 14.5 Å³ per atom, and is listed with 4 atoms in its primitive cell. On its own mesh of k-points, that structure's gap is zero in r²SCAN.", "Its electrons could fill whole bands, but these overlap the next by at least 1.92 eV."]}, "run_times": {"relaxation_and_ground_state": ["The learned potential PET-OMat, first guess at the structure, which DFT may not use (8 atoms): 5 s on 4 vCPUs (AMD EPYC).", "r²SCAN single point, 8 runs: from 7 s (8 atoms, 400 k-points, light settings) to 20 s (16 atoms, 200 k-points, spin-polarised, light settings) on 4 vCPUs (Intel Xeon), summing to 1.8 min.", "r²SCAN single point, 5 runs (16 atoms, spin-polarised): from 6 s (200 k-points, light settings) to 19 s (288 k-points, light settings) on 16 vCPUs (Intel Xeon), summing to 54 s.", "r²SCAN relaxation, 3 runs (spin-polarised): from 7 s (8 atoms, 400 k-points, 5 steps) to 24 s (8 atoms, 400 k-points, 6 steps) on 16 vCPUs (Intel Xeon), summing to 42 s.", "r²SCAN single point with band energies (16 atoms, 507 k-points, bands at 111 k-points, spin-polarised): 14 s on 16 vCPUs (Intel Xeon).", "Together these used 37 vCPU-minutes."]}}